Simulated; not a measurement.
{"formula": "Li2TiOS2", "space_group": "P2_1/c", "property": "Bader charges", "method": {"name": "r²SCAN, with Bader's analysis of the density", "program": "our DFT code", "known_error": "In our tests on over 100 crystals, our DFT code's and VASP's mean charges of an element differed by 0.01 e in the median, and by about 0.3 e at most, in perchlorates, where our DFT code's match a calculation with all the electrons."}, "notes": ["A Bader charge is not an oxidation state: in a salt it's usually smaller, and in an alloy it also counts how the atoms share the space.", "Our own script averages the atoms' charges, and gives any maximum of the density on a bond between two like atoms of a non-metal or metalloid to those atoms.", "The remaining notes are on the crystal's structure and ground state.", "The gap in r²SCAN is typically 20 to 30% too narrow, by our tests."], "values": {"mean_charges_e": {"Li": 0.91, "Ti": 2.0, "O": -1.26, "S": -1.27}, "mean_basin_volumes_Å3": {"Li": 3.8, "Ti": 9.1, "O": 16.7, "S": 34.0}}, "structure": {"cell": {"a": 6.434, "b": 12.456, "c": 5.539, "beta": 113.94}, "sites": [["Li", "4e", 0.0891, 0.1391, 0.0499], ["Li", "4e", 0.2911, 0.5563, 0.1759], ["Ti", "4e", 0.484, 0.1811, 0.6379], ["O", "4e", 0.4639, 0.6947, 0.1659], ["S", "4e", 0.1204, 0.1439, 0.5459], ["S", "4e", 0.2927, 0.5483, 0.6341]], "relaxed_in": "r²SCAN", "starting_structure": "a calculated one from the Materials Project"}, "ground_state": {"method": "r²SCAN", "program": "our DFT code", "energy_above_hull_meV_per_atom": 61, "magnetic_order": "none"}, "run_times": {"this_property": ["Our DFT code, r²SCAN single point with Bader charges (24 atoms, 96 k-points): 14 s on 16 vCPUs (Intel Xeon)."]}}